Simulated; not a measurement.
{"formula": "Y5Sn2Si2", "space_group": "Cmce", "property": "orbital make-up of the electronic states", "method": {"name": "r²SCAN, with Löwdin's projections of the states", "program": "our DFT code", "known_error": "In our tests on 61 crystals, our DFT code and VASP agreed within 0.05 eV on a centre and 1 point on a share nine times in ten, but another choice of orbitals often changes a share by 10 to 60% of itself, and typically moves a centre by 0.1 eV, or by 0.3 for an early metal's d and 0.7 for a metal's p."}, "notes": ["Our DFT code projects the states on free atoms' orbitals, made orthogonal by Löwdin's method, and our own script averages over energy, so counts and shares are approximate.", "A shell's centre is the mean energy of the middle 80% of its filled states, over all its element's atoms, and its marks are the means around their 10% and 90% points. Its count includes its share of the bonds, so a formally empty shell has one too.", "Energies are from the Fermi level, and states are counted down to −17 eV. A shell may have gaps between its marks, so its centre is a mean and needn't be a level. Weight in a distant band can pull a mark far out, and the centre too.", "Densities of states are of both spins, and are converged to about 5%, except beside narrow peaks and in dips. Those at the Fermi level are averaged over about 0.1 eV, so beside a steep edge they take in its tail.", "The rest of the states lies in shells that aren't named, such as most elements' outer s, or in no orbital, as between the atoms. Most metals' empty p shells aren't projected on, so their neighbours' counts and shares take in part of that weight.", "The d shell of Y is wide enough to take in part of the neighbours' states, so its weight in the filled states and at the Fermi level can be too high.", "These states are calculated without spin–orbit coupling, which would split Sn 5p."], "values": {"filled_shells": {"Y 4d": {"electrons_per_atom": 2.0, "centre_eV": -1.88, "lower_mark_eV": -6.1, "upper_mark_eV": -0.3}, "Sn 5s": {"electrons_per_atom": 1.4, "centre_eV": -7.13, "lower_mark_eV": -7.7, "upper_mark_eV": -5.3}, "Sn 5p": {"electrons_per_atom": 3.1, "centre_eV": -1.66, "lower_mark_eV": -3.2, "upper_mark_eV": -0.5}, "Si 3p": {"electrons_per_atom": 3.1, "centre_eV": -2.15, "lower_mark_eV": -3.9, "upper_mark_eV": -0.9}}, "states_at_the_fermi_level_per_eV_per_atom": 0.38, "mean_states_per_eV_per_atom_in_ranges_from_the_fermi_level": {"−1.5 to 0 eV": 0.74, "−0.3 to 0 eV": 0.66, "0 to 0.3 eV": 0.27, "0 to 1.5 eV": 0.55}, "shares_at_the_fermi_level_percent": {"Y 4d": 63, "Sn 5p": 19, "Si 3p": 11, "Sn 5s": 1, "the rest": 6}, "states_at_the_fermi_level_per_eV_per_atom_of_its_element": {"Y 4d": 0.43, "Sn 5s": 0.01, "Sn 5p": 0.33, "Si 3p": 0.18}}, "structure": {"cell": {"a": 15.234, "b": 7.865, "c": 7.833}, "sites": [["Y", "4a", 0, 0, 0], ["Y", "16g", 0.1289, 0.1723, 0.3286], ["Sn", "8d", 0.2096, 0, 0], ["Si", "8f", 0, 0.1244, 0.6245]], "relaxed_in": "r²SCAN", "starting_structure": "a calculated one from the Alexandria database"}, "ground_state": {"method": "r²SCAN", "program": "our DFT code", "energy_above_hull_meV_per_atom": 33, "magnetic_order": "none"}, "notes_on_the_results": {"notes": ["Within 1.5 eV of the Fermi level the density of states, per eV and atom and averaged over about 0.1 eV, is highest (1.36) at −1.45 eV. It stays above half of that from −2.23 to −1.02 eV, which reaches beyond those 1.5 eV. Within 1.5 eV of the Fermi level it is lowest (0.23) at +0.25 eV."]}, "run_times": {"this_property": ["Our DFT code, r²SCAN single point with density of states (18 atoms, 5×5×5 k-mesh, 900-point k-mesh for the density of states): 62 s on 16 vCPUs (AMD EPYC)."]}}